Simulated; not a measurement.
{"formula": "Rb2KHg3F12", "space_group": "P-1", "property": "relaxed structure and formation energy", "method": {"name": "r²SCAN", "program": "dft", "known_error": "On oxides and halides in our tests, it missed measured formation enthalpies by 0.07 eV per atom and volumes by 1% on average. Its competing phases and elements may have used any of our builds. Put on one zero, their energies agreed within 0.13 meV per atom in nine of ten, but about one magnetic run in fifty ended in another state."}, "notes": ["A learned potential took the relaxation's first steps, and DFT finished it. No distortion of lower symmetry was looked for, except any that an order of spins or orbitals brings, so the crystal may be unstable against one.", "The values with spin–orbit coupling rest on a further run, with no atom moved and the spins started along c. All the others leave it out.", "The hull is built from a list of measured and predicted phases of these elements, in the same method. Most of those were relaxed by a learned potential and then loosely by DFT, which in a few left the potential's cell as it was.", "A label such as Hg1 counts that element's sites, in the structure's order.", "The formation energy is relative to bcc Rb, bcc K, solid Hg and F₂ molecules.", "Our list of phases has no other structure of this formula, so none was compared.", "r²SCAN can choose the wrong magnetic order, or give one to a crystal that really has none."], "caution": "Some of these results are doubtful; see the notes after them.", "values": {"formation_energy_eV_per_atom": -1.906, "energy_above_hull_meV_per_atom": 22, "cohesive_energy_eV_per_atom": 2.7, "band_gap_eV": 0.28, "gap_is_direct": false, "least_direct_gap_eV": 0.57, "density_g_per_cm3": 5.03, "volume_Å3_per_atom": 19.07, "magnetic_order": "ferrimagnetic", "kind_of_order_is_decided_in_this_method": false, "net_moment_μB_per_formula_unit": 1.0, "formation_energy_with_spin_orbit_eV_per_atom": -1.915, "band_gap_with_spin_orbit_eV": 0.25, "dimensions_of_bonding": 3, "is_polar": false, "nearest_neighbours_Å": {"Hg–F": 2.03, "K–F": 2.66, "Rb–F": 2.75}, "neighbours": {"Rb": "10 F at 2.75 to 3.51 Å", "K": "8 F (2 at 2.66, 4 at 2.78 and 2 at 2.81 Å)", "Hg1": "6 F (2 at 2.04, 2 at 2.06 and 2 at 2.45 Å)", "Hg2 and Hg3": "6 F (4 at 2.03 to 2.10 and 2 at 2.53 to 2.55 Å) [HgF₄ square, angles 86 to 94°]", "F1": "1 Hg at 2.03 Å, 1 K at 2.81 Å and 2 Rb at 3.12 and 3.51 Å", "F2": "3 Hg (1 at 2.10, 1 at 2.45 and 1 at 2.53 Å) and 1 K at 2.66 Å", "F3 and F6": "1 Hg at 2.04 to 2.06 Å, 1 K at 2.78 Å and 2 Rb at 2.85 to 3.15 Å", "F4": "1 Hg at 2.04 Å and 2 Rb at 2.75 and 2.90 Å", "F5": "2 Hg at 2.08 and 2.55 Å (107° apart) and 2 Rb at 3.16 and 3.40 Å"}, "shortest_distances_of_other_pairs_Å": {"Hg–Hg": 3.72, "K–Hg": 3.84}, "lowest_mixture_of_other_formulas": [{"formula": "RbHgF4", "space_group": "C2/c", "share_of_atoms": 0.667, "formation_energy_eV_per_atom": -1.924, "structure_is_from": "Alexandria"}, {"formula": "KHgF4", "space_group": "I4/mcm", "share_of_atoms": 0.333, "formation_energy_eV_per_atom": -1.938, "structure_is_by_analogy": true}], "energy_above_that_mixture_meV_per_atom": 22}, "structure": {"cell": {"a": 7.449, "b": 7.688, "c": 7.901, "alpha": 62.97, "beta": 88.39, "gamma": 61.37}, "sites": [["Rb", "2i", 0.3857, 0.2922, 0.5547], ["K", "1a", 0, 0, 0], ["Hg", "1b", 0, 0, 0.5], ["Hg", "1c", 0, 0.5, 0], ["Hg", "1e", 0.5, 0.5, 0], ["F", "2i", 0.073, 0.3627, 0.8223], ["F", "2i", 0.1076, 0.724, 0.8524], ["F", "2i", 0.1636, 0.7748, 0.4012], ["F", "2i", 0.2481, 0.0465, 0.4947], ["F", "2i", 0.3913, 0.2843, 0.1586], ["F", "2i", 0.415, 0.6388, 0.1777]], "relaxed_in": "r²SCAN", "before_relaxation": {"source": "a calculated one from the Alexandria database", "space_group": "R-3m", "cell": {"a": 8.423, "c": 17.708}, "sites": [["Rb", "6c", 0, 0, 0.3857], ["K", "3a", 0, 0, 0], ["Hg", "9d", 0.5, 0, 0.5], ["F", "18h", 0.1346, 0.8654, 0.1439], ["F", "18h", 0.145, 0.855, 0.7181]]}}, "notes_on_the_results": {"notes": ["The crystal's relaxation moved far from the starting structure.", "The crystal's relaxation began in space group R-3m with 18 atoms in the primitive cell, and didn't keep that symmetry.", "Through its 6 F, Hg1 shares corners with 4 Hg (Hg–F–Hg 114 to 127°). Through their 6 F, Hg2 and Hg3 each share edges with 2 Hg, and corners with 2 Hg (Hg–F–Hg 114 to 127°). That count leaves out Rb and K.", "The magnetic order is undecided, since the lowest states are too close to rank with confidence.", "The band gap runs from the top of the valence bands at the zone-boundary point k = (0.5, 0, 0) in the majority spin to the bottom of the conduction bands at the zone-boundary point k = (0.5, 0, −0.5) in the other. The least direct gap within one spin lies at the zone-boundary point k = (0, 0.5, 0). Here k is in the reciprocal axes of the conventional cell.", "Spin–orbit coupling changes the gap by at most a third, and on average narrows the direct gaps by under a third of the least one, so the bands are taken not to be inverted by it.", "In r²SCAN, a gap as narrow as this crystal's is often half the real one, or less."]}, "run_times": {"relaxation_and_ground_state": ["The learned potential PET-MAD, first guess at the structure, which DFT may not use (18 atoms): 15 s on 4 vCPUs (AMD EPYC).", "r²SCAN single point, 4 runs (18 atoms): from 15 s (4×4×4 k-mesh, light settings) to 23 s (4×4×4 k-mesh, spin-polarised, light settings) on 4 vCPUs (Intel Xeon), summing to 78 s.", "r²SCAN single point, 15 runs (spin-polarised): from 7 s to 72 s (both of those: 36 atoms, 32 k-points, light settings) on 16 vCPUs, summing to 5.5 min.", "r²SCAN relaxation, 10 runs (spin-polarised): from 9 s (18 atoms, 5×5×5 k-mesh, 6 steps) to 2.9 min (36 atoms, 60 k-points, 30 steps) on 16 vCPUs, summing to 10 min.", "r²SCAN relaxation (18 atoms, 5×5×5 k-mesh, spin-polarised, 7 steps): 4.0 min on 16 vCPUs (Intel Xeon).", "r²SCAN single point, 23 runs (spin-polarised): from 26 s (18 atoms, 48 k-points, light settings) to 3.6 min (18 atoms, 120 k-points) on 4 vCPUs (Intel Xeon), summing to 34 min.", "r²SCAN relaxation (18 atoms, 60 k-points, spin-polarised, 10 steps): 2.0 min on 4 vCPUs (Intel Xeon).", "r²SCAN relaxation, 3 runs (18 atoms, 4×4×4 k-mesh, spin-polarised): from 47 s (2 steps) to 1.9 min (7 steps) on 16 vCPUs (Intel Xeon), summing to 3.7 min.", "r²SCAN single point with band energies (18 atoms, 120 k-points, bands at 231 k-points, spin-polarised): 1.9 min on 16 vCPUs (Intel Xeon).", "r²SCAN single point with band energies, 3 runs (18 atoms, spin-polarised): from 39 s (48 k-points, bands at 16 k-points) to 4.5 min (120 k-points, bands at 30 k-points) on 4 vCPUs (Intel Xeon), summing to 8.6 min.", "r²SCAN+SOC single point with band energies (18 atoms, 48 k-points, bands at 16 k-points): 11 min on 4 vCPUs (Intel Xeon).", "r²SCAN+SOC single point with band energies (18 atoms, 48 k-points, with a search for the band edges over many further k-points): 39 min on 16 vCPUs (Intel Xeon).", "Together these used 21 vCPU-hours."]}}